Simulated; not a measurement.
{"formula": "Hf3Cu2Zn3", "space_group": "P-62m", "property": "optical response and colour of a metal", "method": {"name": "r²SCAN", "program": "dft", "known_error": "In our tests on 21 metals, its reflectance near 633 nm missed the measured one by 4 percentage points in the median, but by 19 to 28 in copper, TiN and AuAl₂, and in an earlier test by 38 in VN."}, "notes": ["The spectrum is that of independent particles, without local fields or spin–orbit coupling. The free electrons' damping isn't calculated, but taken as 0.1 eV. The transitions between bands are smeared by 0.1 eV, and their lifetimes, which would smooth peaks and dips, are left out.", "A reflectance is a flat surface's at normal incidence, and the colour is that of its mirror reflection in daylight. They and ε are means over polarisations. The film is free-standing and has that mean ε, and the sunlight is AM1.5G. The sphere is far smaller than the wavelength, and a value for a range is a mean over photon energy. The dip is the lowest clear local minimum from 390 to 750 nm, and its place is only rough.", "r²SCAN puts the filled d bands of Cu too high, so any transitions from them begin too low, in a true metal by some tenths of an eV.", "The lowest plasmon is taken as the first energy at which ε₁ rises through zero with an ε₂ under 2, or under 5 if that zero is sharp. The strongest peak of energy loss can lie far higher. Over 8 eV ε₁ often grazes zero, so the plasmon can be many eV wide, and another zero could have counted. Its energy hasn't been tested against measurement."], "values": {"unscreened_plasma_energy_of_free_electrons_eV": 3.68, "least_unscreened_plasma_energy_over_polarisations_eV": 2.5, "polarisation_of_plasmon_and_onset": "along c", "lowest_plasmon_eV": 15.15, "interband_onset_eV": null, "reflectance_percent": {"450 nm": 55, "550 nm": 57, "633 nm": 61, "650 nm": 61}, "permittivity_at_633_nm": {"ε1": -6.4, "ε2": 25}, "dip_in_reflectance": {"wavelength_nm": 510, "reflectance_percent": 50}, "interband_ε2": {"0.5 eV": 56, "0.75 eV": 32, "1 eV": 20, "1.25 eV": 25, "1.5 eV": 28, "2 eV": 23, "3 eV": 11, "5 eV": 9.0}, "plasmonic_quality_−ε1/ε2_at_633_nm": 0.26, "colour_CIELAB": {"L*": 80, "a*": 5, "b*": 2, "C*": 5}, "sunlight_absorbed_by_an_opaque_piece_percent": 41, "daylight_through_a_10_nm_film_percent": 24, "width_of_hyperbolic_range_eV": 0.0, "absorption_of_a_small_sphere_in_water_um2_per_um3": {"400 to 700 nm": 17, "700 to 1350 nm": 5.0}, "mean_interband_ε2_from_800_to_2500_nm": 29}, "structure": {"cell": {"a": 6.57, "c": 3.567}, "sites": [["Hf", "3f", 0.3999, 0, 0], ["Cu", "2d", "1/3", "2/3", 0.5], ["Zn", "3g", 0.7651, 0, 0.5]], "relaxed_in": "r²SCAN", "starting_structure": "a calculated one from the Alexandria database"}, "ground_state": {"method": "r²SCAN", "program": "dft", "energy_above_hull_meV_per_atom": 89, "magnetic_order": "none"}, "notes_on_the_results": {"notes": ["The free electrons' plasma energy is 3.68 eV (2.5 across c and 5.3 along c). The plasmon is given for light polarised along c, where the crystal conducts best. That polarisation's ε₁ first rises through zero at 3.53 eV, but with an ε₂ of 6.4 that is too damped to count as a plasmon. The lowest zero that is sharp, or has little loss, is the plasmon at 15.15 eV.", "Up to 8 eV, the mean ε₂ of the transitions between bands has local peaks of 31 at 1.7 eV and 9.7 at 5.8 eV. For light polarised along c, the ε₂ of the transitions between bands is already over 1 at 0.3 eV, the lowest energy that is looked at, so no onset is given. A clear window, in which it stays under 1 just above the plasmon, is looked for only where the plasmon lies under 5 eV.", "At 633 nm, by axis, ε is −9.1 + 29i across c and −1.1 + 16i along c. Depending on the polarisation, it reflects 66% across c and 51% along c, a contrast of 14 points by the unrounded values.", "Between 0.5 and 5 eV, a small sphere of it in water absorbs with its most prominent peak at 4.60 eV, where its cross-section for each volume is 56 μm² per μm³ and ε is −0.92 + 6.8i for the polarisation that absorbs most. The sphere's plasmon needs ε₁ near −3.5 and a small ε₂.", "From 0.88 eV to 1.79 eV, ε₁ is negative for one polarisation and positive for another, and that is the widest of several such stretches. But to count as hyperbolic it has to be larger in size than ε₂ in both, and no such range is 0.05 eV wide. Within that stretch it comes nearest at 1.16 eV, where ε is 15 + 27i across c and −8.7 + 16i along c."]}, "run_times": {"this_property": ["r²SCAN single point with independent-particle optics (8 atoms, 588 k-points, 134 bands, k·p interpolation between the k-points): 80 s on 4 vCPUs (AMD EPYC)."]}}